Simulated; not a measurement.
{"formula": "Nb2OF8", "space_group": "P2/c", "property": "electric field gradients and quadrupole couplings", "method": {"name": "r²SCAN+rVV10", "program": "dft", "known_error": "In our tests on 74 crystals, 83 quadrupole couplings of various elements lay typically 10% from the measured ones, and within 25% four times in five, though small ones can be far off."}, "notes": ["The gradients are for atoms at rest. Vzz is the tensor's principal value of largest size. A coupling is the size of eQVzz/h, for the isotope's tabulated quadrupole moment Q (Stone, IAEA, INDC(NDS)-0833, 2021). A site's number counts its element's sites in the structure's order.", "The remaining notes are on the crystal's structure and ground state.", "In a wide-gap oxide of Ti, V, Nb, Ta, Mo or W, the gap in r²SCAN+rVV10 is typically 0 to 15% below the measured edge of absorption, by our tests."], "caution": "Some of these results are doubtful; see the notes after them.", "structure": {"cell": {"a": 8.514, "b": 4.965, "c": 15.336, "beta": 105.94}, "sites": [["Nb", "4g", 0.036, 0.0937, 0.1538], ["Nb", "4g", 0.422, 0.2376, 0.6197], ["O", "4g", 0.2048, 0.06, 0.6277], ["F", "2e", 0, 0.8149, 0.25], ["F", "2f", 0.5, 0.9249, 0.25], ["F", "4g", 0.0197, 0.4261, 0.0987], ["F", "4g", 0.1374, 0.069, 0.9286], ["F", "4g", 0.1485, 0.2335, 0.2775], ["F", "4g", 0.3273, 0.3804, 0.5074], ["F", "4g", 0.3518, 0.5175, 0.682], ["F", "4g", 0.3656, 0.3508, 0.8595], ["F", "4g", 0.4642, 0.105, 0.081]], "relaxed_in": "r²SCAN+rVV10", "starting_structure": "a calculated one from the Materials Project"}, "values": {"sites": {"Nb1": {"Vzz_1e21_V_per_m2": 4.51, "asymmetry": 0.48, "Vzz_axis": "at 72° to its shortest bond (to O)", "isotope": "93Nb", "quadrupole_coupling_size_MHz": 34.9, "highest_NQR_line_MHz": 5.71}, "Nb2": {"Vzz_1e21_V_per_m2": -9.44, "asymmetry": 0.74, "Vzz_axis": "towards a neighbouring F", "isotope": "93Nb", "quadrupole_coupling_size_MHz": 73.0, "highest_NQR_line_MHz": 11.6}, "O": {"Vzz_1e21_V_per_m2": -1.21, "asymmetry": 0.9, "isotope": "17O", "quadrupole_coupling_size_MHz": 0.747, "highest_NQR_line_MHz": 0.201}, "F1": {"Vzz_1e21_V_per_m2": -7.28, "asymmetry": 0.58}, "F2": {"Vzz_1e21_V_per_m2": 8.74, "asymmetry": 0.2}, "F3": {"Vzz_1e21_V_per_m2": 4.46, "asymmetry": 0.59}, "F4": {"Vzz_1e21_V_per_m2": 4.86, "asymmetry": 0.38}, "F5": {"Vzz_1e21_V_per_m2": -5.61, "asymmetry": 0.77}, "F6": {"Vzz_1e21_V_per_m2": 3.13, "asymmetry": 0.69}, "F7": {"Vzz_1e21_V_per_m2": 4.55, "asymmetry": 0.31}, "F8": {"Vzz_1e21_V_per_m2": 3.6, "asymmetry": 0.25}, "F9": {"Vzz_1e21_V_per_m2": 4.12, "asymmetry": 0.37}}}, "ground_state": {"method": "r²SCAN+rVV10", "program": "dft", "energy_above_hull_meV_per_atom": 42, "magnetic_order": "none"}, "notes_on_the_results": {"notes": ["By Löwdin's projections, Nb1's d orbitals hold 2.78 electrons, and dxy + dx²−y² − (dxz + dyz)/2 − dz² is +0.08, with z along the axis of Vzz; Nb2's d orbitals hold 2.68 electrons, and dxy + dx²−y² − (dxz + dyz)/2 − dz² is −0.03, with z along the axis of Vzz. These counts move charge from anions to cations, so they compare only between sites with like neighbours, and to about 0.03 electron. A positive imbalance makes Vzz more positive, but uneven p orbitals, which aren't counted, often outweigh it.", "Where the asymmetry is near 1, Vzz's sign and axis say little.", "The remaining notes are on the crystal's structure and ground state.", "The crystal's relaxation moved far from the starting structure."]}, "run_times": {"this_property": ["r²SCAN+rVV10 single point with electric field gradients (44 atoms, 64 k-points): 29 s on 16 vCPUs (AMD EPYC).", "r²SCAN+rVV10 single point (44 atoms, 64 k-points): 38 s on 16 vCPUs (AMD EPYC).", "Together these used 18 vCPU-minutes."]}}